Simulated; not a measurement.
{"material": "Ti₃Ir on CdS(0001)", "family": "metallic compounds on III–V and II–VI semiconductors", "design": {"semiconductor": "CdS", "face": "(0001)", "contact": "Ti3Ir"}, "name": "Ti₃Ir on CdS(0001)", "semiconductor": "CdS", "semiconductor_face": "(0001)", "contact": "Ti3Ir", "contact_structure": "relaxed from COD 1537950", "contact_space_group": "Pm-3n", "spin": "none, so any magnetic order is left out", "terminating_element": null, "segregated_element": null, "method": "Periodic cells of alternating semiconductor and contact, each with two interfaces and its own orientation of the contact, which takes the strain. The learned potential PET-MAD chose each cell's endings and arrangement. Our DFT code then relaxed all but the semiconductor's middle in r²SCAN (PAW, 480 eV). A barrier joins r²SCAN's Fermi level to the bulk's HSE06 band edges through the electrostatic potential in that middle, with spin–orbit coupling in the valence edge. It is the named face's, and the interface energy is the mean of that face's and the opposite one's. The interface energy is against the bulk semiconductor and the strained contact, whose strain energy is the learned potential's, at the chemical potentials given, which are in the middle of any range that is left free, and against the pure element for any added atoms. That with no reservoir has each cell at the potentials that favour it least, of those that the two crystals allow. A relaxation has settled once its forces are under 0.12 eV/Å and the next step promises under 0.03 eV, or once they are under 0.35 eV/Å and two steps have gained under 0.03 eV.", "check_against_measurements": {"summary": "This method failed its comparison with measurements on such contacts. Against 47 published barriers of cleanly laid contacts on III–V crystals, nearly all pure metals and two on an antimony-covered face, it was 0.30 eV off (root mean square), and 0.19 eV too low on average. The difference between two contacts on one crystal was 0.22 eV off, which is worse than the 0.17 eV of predicting none, though the difference between two semiconductors under one metal did beat that. These compounds, the ordered alloys and interface energies are unchecked. So these values are this method's, and aren't known to be a real contact's.", "properties": {}}, "notes": ["on this polar face the barrier is rough, as the potential's slope in the semiconductor's middle is followed in a straight line to the face", "every interface is clean and at 0 K; the search lets the outer 3 to 4 Å of each crystal mix, which for a reactive metal can take up most or all of the contact, as that may be only 11 Å thick", "the search is short and can miss the lowest arrangement, and the barriers have no image lowering or band bending", "the k-mesh is shifted to leave out the zone's centre, so states at a band's very edge aren't sampled; a negative barrier means that the Fermi level lies in the band, and its size is rough", "VASP supplied the band edges' small steps from the k-mesh to the true extrema, and the spin–orbit shift", "the search could add or remove outer atoms, so the element that meets the contact needn't be the one that usually ends this face", "the comparison with measurements above has no II–VI crystal; in a separate one, electron barriers on ZnS, ZnTe and CdTe were nearly 0.4 eV too low"], "caution": "Some of these results are doubtful; see the notes after them.", "electron_barrier_eV": -0.78, "hole_barrier_eV": 2.95, "hse06_band_gap_eV": 2.16, "interface_energy_J_per_m2": -1.14, "interface_energy_with_no_reservoir_J_per_m2": 0.01, "values_are": "means over the cells", "cells_without_a_result": 0, "barrier_standard_error_eV": 0.14, "barrier_standard_error_is": "from the 0.14 eV by which such a contact's cells usually scatter", "chemical_potentials_against_the_elements_eV": {"Cd": -0.81, "S": -0.81, "Ti": -0.41, "Ir": -1.24}, "cells": [{"contact_face": "(111)", "contact_strains_percent": [2.2, 2.2], "area_angstrom2": 45.2, "formula": "Cd20Ir8S27Ti26", "electron_barrier_eV": -0.78, "hole_barrier_eV": 2.95, "interface_energy_J_per_m2": -1.14, "rough_electron_barrier_at_the_opposite_face_eV": 1.8, "k_mesh": [4, 4, 1], "largest_force_eV_per_angstrom": 0.11, "relaxation_settled": true, "thickest_mixed_layer_angstrom": 2.0, "contact_atoms": 34, "contact_atoms_over_3.6_angstrom_from_the_semiconductors": 16, "structure_from_the_learned_potential": {"lattice_angstrom": [[0.0, 7.223, 0.0], [-6.256, -3.612, 0.0], [-1.364, 1.635, 38.059]], "species": ["Ti", "Ti", "Ti", "Ir", "Ti", "Ti", "Ti", "Ir", "S", "Ti", "Ti", "S", "S", "S", "Cd", "Cd", "S", "S", "S", "Cd", "Cd", "Cd", "S", "S", "S", "Cd", "Cd", "Cd", "S", "S", "S", "Cd", "Cd", "Cd", "S", "S", "S", "Cd", "Cd", "Cd", "S", "S", "S", "Cd", "Cd", "Cd", "S", "S", "S", "Cd", "Cd", "Cd", "S", "S", "S", "S", "Ti", "Ti", "Ti", "Ir", "S", "Ti", "Ti", "Ti", "Ir", "Ti", "Ti", "Ti", "Ir", "Ti", "Ti", "Ti", "Ir", "Ti", "Ti", "Ti", "Ir", "Ti", "Ti", "Ti", "Ir"], "cartesian_positions_angstrom": [[-2.338, 0.467, -16.939], [-5.446, 0.486, -16.826], [-3.902, 3.13, -16.826], [-5.822, -2.207, -16.06], [-1.721, 3.145, -15.562], [-3.377, -1.396, -15.474], [-0.319, 5.988, -15.19], [-3.936, 1.285, -14.936], [-1.524, 0.818, -14.582], [-4.301, 3.934, -13.906], [-5.838, -0.253, -13.909], [-1.979, 4.643, -13.72], [-5.238, 1.955, -13.005], [-5.161, -1.761, -12.224], [-3.463, -0.023, -11.209], [-0.901, 0.635, -11.058], [-2.077, 3.594, -9.139], [-4.188, -0.008, -8.775], [0.006, 7.219, -8.777], [-4.046, 2.462, -8.093], [-0.115, 2.466, -8.056], [-2.079, 5.874, -8.068], [-6.256, -1.204, -5.5], [-2.085, 6.019, -5.5], [-4.17, 2.408, -5.5], [-4.17, 0.0, -4.666], [0.0, 0.0, -4.666], [-2.085, 3.612, -4.666], [-4.17, 0.0, -2.112], [0.0, 0.0, -2.112], [-2.085, 3.612, -2.112], [-6.256, -1.204, -1.277], [-2.085, 6.019, -1.277], [-4.17, 2.408, -1.277], [-6.256, -1.204, 1.277], [-2.085, 6.019, 1.277], [-4.17, 2.408, 1.277], [-4.17, 0.0, 2.112], [0.0, 0.0, 2.112], [-2.085, 3.612, 2.112], [-4.17, 0.0, 4.666], [0.0, 0.0, 4.666], [-2.085, 3.612, 4.666], [-6.256, -1.204, 5.5], [-2.085, 6.019, 5.5], [-4.17, 2.408, 5.5], [-6.227, -1.214, 8.056], [-4.176, 2.403, 8.082], [-2.121, -1.204, 8.106], [-0.013, -0.0, 8.784], [-2.075, 3.601, 8.812], [-4.183, 0.005, 8.939], [-1.828, 2.563, 11.24], [-5.178, 0.65, 11.384], [-0.161, -0.177, 11.459], [-3.576, -2.163, 11.503], [-1.19, 4.865, 12.042], [-5.801, -1.581, 12.181], [-4.131, 2.776, 12.27], [-1.401, 2.944, 13.686], [-2.931, 0.236, 13.656], [-0.694, -0.062, 13.883], [-5.134, 0.656, 13.938], [-3.559, 5.036, 14.004], [-4.889, 2.996, 15.05], [-2.58, 1.814, 15.535], [-5.857, -1.416, 15.507], [-1.197, 4.725, 15.499], [-3.17, -0.698, 16.24], [-0.454, 0.228, 16.961], [-5.245, 1.187, 16.942], [-3.666, 3.931, 17.008], [-1.078, 2.977, 17.646], [-1.609, 5.731, 18.355], [-4.685, -1.454, 18.371], [-3.092, 1.17, 18.385], [-5.225, 2.996, 19.074], [-2.582, 3.905, 19.745], [-1.064, 1.189, 19.844], [-5.768, 0.26, 19.773], [-3.122, -0.598, 20.526]]}, "structure_relaxed_in_r2scan": {"lattice_angstrom": [[0.0, 7.223, 0.0], [-6.256, -3.612, 0.0], [-1.235, 1.606, 38.193]], "species": ["Ti", "Ti", "Ti", "Ir", "Ti", "Ti", "Ti", "Ir", "S", "Ti", "Ti", "S", "S", "S", "Cd", "Cd", "S", "S", "S", "Cd", "Cd", "Cd", "S", "S", "S", "Cd", "Cd", "Cd", "S", "S", "S", "Cd", "Cd", "Cd", "S", "S", "S", "Cd", "Cd", "Cd", "S", "S", "S", "Cd", "Cd", "Cd", "S", "S", "S", "Cd", "Cd", "Cd", "S", "S", "S", "S", "Ti", "Ti", "Ti", "Ir", "S", "Ti", "Ti", "Ti", "Ir", "Ti", "Ti", "Ti", "Ir", "Ti", "Ti", "Ti", "Ir", "Ti", "Ti", "Ti", "Ir", "Ti", "Ti", "Ti", "Ir"], "cartesian_positions_angstrom": [[-2.549, 0.399, -17.027], [-5.621, 0.558, -16.96], [-4.023, 3.071, -16.93], [-5.989, -2.269, -16.183], [-1.762, 3.098, -15.706], [-3.533, -1.468, -15.544], [-0.416, 6.048, -15.27], [-4.071, 1.285, -15.045], [-1.717, 0.78, -14.661], [-4.372, 3.853, -13.965], [-5.901, -0.23, -14.005], [-2.048, 4.569, -13.85], [-5.411, 1.97, -13.041], [-5.164, -1.744, -12.34], [-3.413, -0.132, -11.192], [-0.808, 0.439, -11.148], [-2.054, 3.619, -9.121], [-4.17, -0.009, -8.772], [0.042, 7.223, -8.793], [-4.018, 2.464, -8.098], [-0.097, 2.46, -8.072], [-2.051, 5.9, -8.062], [-6.256, -1.204, -5.5], [-2.085, 6.019, -5.5], [-4.17, 2.408, -5.5], [-4.17, 0.0, -4.666], [0.0, 0.0, -4.666], [-2.085, 3.612, -4.666], [-4.17, 0.0, -2.112], [0.0, 0.0, -2.112], [-2.085, 3.612, -2.112], [-6.256, -1.204, -1.277], [-2.085, 6.019, -1.277], [-4.17, 2.408, -1.277], [-6.256, -1.204, 1.277], [-2.085, 6.019, 1.277], [-4.17, 2.408, 1.277], [-4.17, 0.0, 2.112], [0.0, 0.0, 2.112], [-2.085, 3.612, 2.112], [-4.17, 0.0, 4.666], [0.0, 0.0, 4.666], [-2.085, 3.612, 4.666], [-6.256, -1.204, 5.5], [-2.085, 6.019, 5.5], [-4.17, 2.408, 5.5], [-6.205, -1.184, 8.056], [-4.195, 2.41, 8.073], [-2.143, -1.181, 8.109], [-0.029, 0.022, 8.794], [-2.086, 3.608, 8.795], [-4.185, 0.039, 9.029], [-1.776, 2.648, 11.206], [-5.011, 0.71, 11.505], [-0.127, -0.15, 11.425], [-3.508, -2.119, 11.58], [-1.141, 4.907, 12.093], [-5.775, -1.516, 12.128], [-4.075, 2.828, 12.27], [-1.337, 3.064, 13.729], [-2.719, -0.225, 14.094], [-0.425, 0.247, 13.866], [-4.958, 0.537, 14.03], [-3.684, 4.767, 14.082], [-4.978, 2.791, 15.159], [-2.56, 1.769, 15.506], [-5.914, -1.361, 15.698], [-1.22, 4.786, 15.532], [-3.285, -0.78, 16.382], [-0.45, 0.21, 17.088], [-5.363, 1.117, 17.127], [-3.68, 3.794, 17.095], [-1.15, 2.916, 17.738], [-1.705, 5.686, 18.426], [-4.703, -1.548, 18.474], [-3.192, 1.013, 18.43], [-5.285, 2.934, 19.145], [-2.632, 3.799, 19.796], [-1.123, 1.183, 19.864], [-5.891, 0.176, 19.907], [-3.173, -0.657, 20.57]]}}], "notes_on_the_results": {"notes": ["in cell 1 the two interfaces together are rich in the semiconductor's anions, as the search could choose among a face's endings and add atoms; a real contact with fewer to draw on could have another barrier", "at electron barriers under 0.18 eV the Fermi level is inside r²SCAN's own conduction band, whose electrons may hold the barrier up", "in its cell the two crystals have mixed, so the interface isn't abrupt: the barrier there is that of the mixed layer found, and not of the contact's own crystal and face, and the interface energy includes the heat of that reaction, as far as this thin cell and short search let it go", "the search could add or remove atoms at the chemical potentials given, as if from a reservoir, and the interface energy includes what that gained; had the two crystals been their only source, with pure elements left over, the same cells would give 0.01 J/m², or less if those elements reacted in turn", "the calculated gap is 0.2 to 0.4 eV narrower than the measured one"]}, "run_times": ["structure search with the learned potential PET-MAD, 2 runs (81 to 154 atoms): 584 to 936 s each on 16 vCPUs (AMD EPYC).", "r²SCAN relaxation in our DFT code (81 atoms): 257 s on 16 vCPUs (AMD EPYC).", "r²SCAN single point in our DFT code (81 atoms): 331 s on 16 vCPUs (Intel Xeon)."]}